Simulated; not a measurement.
{"formula": "LiZnP", "space_group": "F-43m", "property": "relaxed structure and ground state", "method": {"name": "PBE", "program": "dft", "in_general": "The crystal is relaxed with density functional theory in a plane-wave PAW code, using PBE, a GGA functional, with spin. DFT starts from a learned potential's guess (PET-MAD or PET-OMat) where that lies near the starting structure, and from the starting structure too where the guess goes far. A few collinear magnetic orders are tried wherever a moment survives, and the relaxation keeps the starting symmetry unless such an order lowers it. All this is at 0 K, for perfectly ordered crystals, without zero-point energy, spin–orbit coupling, a Hubbard U or long-range dispersion forces."}, "structure": {"cell": {"a": 5.748}, "sites": [["Li", "4a", 0, 0, 0], ["Zn", "4b", 0.5, 0.5, 0.5], ["P", "4c", 0.25, 0.25, 0.25]], "relaxed_in": "PBE", "starting_structure": "a measured one from the Crystallography Open Database", "before_relaxation": {"space_group": "F-43m", "cell": {"a": 5.779}, "sites": [["Li", "4a", 0, 0, 0], ["Zn", "4b", 0.5, 0.5, 0.5], ["P", "4c", 0.25, 0.25, 0.25]]}}, "values": {"volume_Å3_per_atom": 15.82, "density_g_per_cm3": 3.61, "formation_energy_eV_per_atom": -0.573, "band_gap_eV": 1.33, "least_direct_gap_eV": 1.51, "magnetic_order": "none"}, "measured": ["Measured at an unlisted temperature: a = 5.779 Å (Monatshefte für Chemie 80, 734, 1949; COD 1538772). The relaxed volume is 1.6% smaller."], "notes_on_the_results": {"notes": ["Relaxed LiZnP: space group F-43m, 3 atoms in the primitive cell, 15.82 Å³ per atom, 3.61 g/cm³", "Neighbours: Li has 4 P at 2.49 Å and 6 Zn at 2.87 Å [LiP₄ tetrahedron]. Zn has 4 P at 2.49 Å and 6 Li at 2.87 Å [ZnP₄ tetrahedron]. P has 4 Li at 2.49 Å and 4 Zn at 2.49 Å [PLi₄Zn₄ cube].", "Formation energy: −0.573 eV per atom, from bcc Li (space group Im-3m), hcp Zn (space group P6_3/mmc) and black P (space group Cmce; measured enthalpies start from red P or else from white P, which lies higher).", "Magnetism: no moments survive from a start with parallel spins.", "Band gap (PBE): 1.33 eV, indirect, from Γ to X. The least direct gap is 1.51 eV, at Γ."]}, "run_times": {"this_calculation": ["PBE single point, 2 runs (3 atoms): 2 s (9×9×9 k-mesh) and 3 s (6×6×6 k-mesh, spin-polarised) on 4 vCPUs (AMD EPYC).", "PBE relaxation (3 atoms, 6×6×6 k-mesh, 4 steps): 3 s on 4 vCPUs (AMD EPYC).", "PBE single point with band energies, 4 runs (3 atoms, 6×6×6 k-mesh): from 3 s (bands at 52 k-points) to 3 s (bands at 11 k-points) on 4 vCPUs (AMD EPYC), summing to 12 s.", "Together these used 80 vCPU-seconds."]}}